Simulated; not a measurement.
{"formula": "ScCoSn", "space_group": "Pnma", "property": "Bader charges", "method": {"name": "r²SCAN, with Bader's analysis of the density", "program": "our DFT code", "known_error": "In our tests on over 100 crystals, our DFT code's and VASP's mean charges of an element differed by 0.01 e in the median, and by about 0.3 e at most, in perchlorates, where our DFT code's match a calculation with all the electrons."}, "notes": ["A Bader charge is not an oxidation state: in a salt it's usually smaller, and in an alloy it also counts how the atoms share the space.", "Our own script averages the atoms' charges, and gives any maximum of the density on a bond between two like atoms of a non-metal or metalloid to those atoms.", "Electrons between the atoms, as in an electride, count as an atom's unless the density has a maximum there.", "The values leave out spin–orbit coupling.", "The remaining notes are on the crystal's structure and ground state.", "r²SCAN puts the magnetic metals Cr, Fe and Co too low in energy beside many of their compounds, so one that has been made can seem unstable, most of all where that element is among its competing phases.", "r²SCAN can give a metal moments that are too large, or that the real one lacks, and can choose the wrong order."], "caution": "The crystal's structure or ground state is in some doubt; see the notes after the results.", "values": {"mean_charges_e": {"Sc": 1.52, "Co": -0.68, "Sn": -0.84}, "mean_basin_volumes_Å3": {"Sc": 11.9, "Co": 17.2, "Sn": 26.4}}, "structure": {"cell": {"a": 6.895, "b": 4.417, "c": 7.303}, "sites": [["Sc", "4c", 0.0176, 0.25, 0.2228], ["Co", "4c", 0.3485, 0.25, 0.941], ["Sn", "4c", 0.225, 0.25, 0.6035]], "relaxed_in": "r²SCAN", "starting_structure": "a calculated one from the Materials Project"}, "ground_state": {"method": "r²SCAN", "program": "our DFT code", "energy_above_hull_meV_per_atom": 22, "magnetic_order": "antiferromagnetic"}, "notes_on_the_results": {"notes": ["The remaining notes are on the crystal's structure and ground state.", "A non-collinear magnetic order, of which none was calculated, is likely to be lower.", "In its magnetic order, a distortion strains the crystal by up to 0.5% and shifts atoms by up to 0.02 Å, which is averaged out in the structure that is given."]}, "run_times": {"this_property": ["Our DFT code, r²SCAN single point with Bader charges (24 atoms, 200 k-points, spin-polarised): 2.1 min on 16 vCPUs (AMD EPYC)."]}}